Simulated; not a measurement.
{"formula": "LaHTe", "space_group": "P-6m2", "property": "band gap under pressure", "method": {"name": "r²SCAN, from cells of slightly less and more volume with the shape and atoms relaxed, at 0 K", "program": "dft", "known_error": "In our tests of r²SCAN on nine mostly stiff crystals without moments, the gap's dE/d ln V was on average 1.0 eV from the measured one and its dE/dP 7 meV per GPa, though a soft crystal's error per GPa can be many times that."}, "notes": ["The slopes leave out spin–orbit coupling, which can change them.", "The remaining notes are on the crystal's structure and ground state.", "The gap in r²SCAN is typically 20 to 30% too narrow, by our tests.", "With spin–orbit coupling a gap in r²SCAN is usually too narrow, so it needn't be nearer the real one than the gap without."], "caution": "Some of these results are doubtful; see the notes after them.", "structure": {"cell": {"a": 4.243, "c": 4.446}, "sites": [["La", "1a", 0, 0, 0], ["H", "1c", "1/3", "2/3", 0], ["Te", "1f", "2/3", "1/3", 0.5]], "relaxed_in": "r²SCAN", "starting_structure": "a calculated one from the Open Quantum Materials Database"}, "values": {"gap_slope_with_pressure_meV_per_GPa": 4.7, "gap_slope_with_log_volume_eV": -0.3, "least_direct_gap_slope_with_log_volume_eV": -0.4, "hydrostatic_bulk_modulus_GPa": 63.5}, "ground_state": {"method": "r²SCAN", "program": "dft", "energy_above_hull_meV_per_atom": 0, "band_gap_eV": 2.12, "band_gap_with_spin_orbit_eV": 2.01, "magnetic_order": "none"}, "notes_on_the_results": {"notes": ["With 2% less and more volume (steps of 0.02 in ln V), and the shape and atoms relaxed, the pressure changes by +1.32 and −1.22 GPa, which is a bulk modulus of 63.5 GPa. Each 1% of volume changes a by 0.34% and c by 0.31%.", "The r²SCAN gap changes by +5 meV when squeezed and by −6 meV when stretched, so dE/d ln V is −0.30 eV and dE/dP is 4.7 meV per GPa.", "The least direct gap changes by +7 meV when squeezed and by −9 meV when stretched, so its dE/d ln V is −0.40 eV and its dE/dP is 6.3 meV per GPa.", "A slope of under 1 eV in the volume is within the method's error, so even its sign is unsure."]}, "run_times": {"this_property": ["r²SCAN relaxation in a fixed cell, 5 runs (3 atoms, 9×9×9 k-mesh, 1 step): 8 to 11 s each on 4 vCPUs (Intel Xeon), summing to 47 s.", "r²SCAN single point with band energies, 3 runs (3 atoms, bands at 57 k-points): from 6 s (180 k-points) to 7 s (135 k-points) on 4 vCPUs (Intel Xeon), summing to 19 s.", "Together these used 4.4 vCPU-minutes."]}}